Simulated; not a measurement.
{"subject": "Diffusion of In along the coincidence interface of Cu(111) with Ta-terminated WC-type TaN(0001)", "series": ["Solutes and the host's own atoms diffusing along the coincidence interface of Cu(111) with Ta-terminated WC-type TaN(0001), in which the moving element changes", "Diffusion of In along interfaces of Cu (fcc), in which the liner or cap changes"], "method": "Plane-wave PAW r²SCAN, at a cutoff of 510 eV, with no spin–orbit coupling, zero-point energy, tunnelling or entropy. The periodic cell has 147 sites and one defect, 8.8 Å from its images. Its size is fixed, as are the atoms at its second interface, 14.7 Å away through the Cu and 11.0 Å on the other side. The perfect crystal's cell has 108 sites, and meshes that are about as dense. A learned potential proposed the defect's forms and the hops between them, some of several atoms at once, from 4.5 Å into the Cu, where heights are negative, to 1.0 Å beyond the interface. The guest wasn't tried on the sites of the TaN or inside that, where it may lie lower. An optimiser of ours then relaxed on r²SCAN's forces the forms that might be lowest, and the forms and saddles of the lowest routes, aiming at 0.03 eV/Å, on 6 k-points and with a Gaussian smearing of 0.25 eV. Those runs had no spin. It passed by those of the host's hops that the potential, corrected by the case's DFT results, put about 0.3 eV or more under their route's top. Hops in which atoms pass from site to site in a ring round the cell were left out. Each relaxed hop was traced from end to end, in steps that move no atom by more than about 1 Å, so a short one may have no points but its ends and its top. No frequencies were calculated. Each energy is a single point on 33 k-points, with a search for lower electronic states, extrapolated from a smearing of 0.15 eV. There the program solves a few k-points and interpolates to the rest, and the search's trials take a coarser mesh. The other methods are such single points on r²SCAN's deciding structures, on 33 k-points, scaled to their own volume of Cu: PBEsol (480 eV, lengths × 0.9964) and RPBE (480 eV, lengths × 1.0269). Lengths, charges and moments are r²SCAN's. A route is a chain of hops that carries In on without end, at least partly along the named direction, and its migration barrier is its highest point over that defect's lowest form. A guest and its vacancy or extra atom travel together, within about half the cell's width, so routes on which they part are left out. Each activation energy counts from the lowest state in its own cell, so where the interface binds the mover it can have a higher one than the crystal and still carry more. An activation energy adds the cost of forming that defect from the lowest state of In in the same cell, with the host's atoms taken from or given to the perfect crystal.", "known_errors": "In random cases without a gap, a second search, twice as hard and on another potential, changed the easiest direction's value by 0.03 eV on average (2% of the mean value), and by over 0.1 eV in 4 of 32, and the other direction's by 0.02 eV on average (1% of the mean value), and by over 0.1 eV in 3 of 32. In tests, mostly of metals' grain boundaries, a new search in a cell of about twice the area changed the easiest direction's value by 0.15 eV on average (8% of the mean value), and by over 0.1 eV in 7 of 12, and the other direction's by 0.13 eV on average (6% of the mean value), and by over 0.1 eV in 3 of 11. One ordered boundary or interface at 0 K isn't a real one, which is more disordered and has many routes.", "lab_check": "This sort missed its lab check, of activation energies along wires' interfaces. Differences between liners or caps were off by 0.39 eV, or 128% of their measured size. Real liners and caps are often amorphous, and ours are crystals.", "clean_interface": {"method": "r²SCAN", "surface_cells_of_wire_and_partner": [4, 3], "angle_between_their_shortest_lattice_vectors_deg": 30.0, "wire_strain_percent": 0, "partner_principal_strains_percent": [-0.6, -0.6], "wire_thickness_A": 14.7, "partner_thickness_A": 11.0, "wire_atoms_in_a_full_layer": 12, "wire_atoms_added_at_the_interface": 0, "wires_outer_layers": [{"atoms": 12, "spacing_from_the_partners_first_layer_A": 2.31}], "pairs_across_the_interface": {"Cu-N": {"shortest_A": 3.84}, "Cu-Ta": {"shortest_A": 2.54, "within_3.62_A": {"pairs_per_nm2": 54.2, "mean_A": 2.9}}}, "work_of_separation_J_m2": 3.86, "work_of_parting_one_layer_within_the_wire_J_m2": 3.1, "found_by": "learned potentials' searches over translations and the number of the wire's atoms, with the lowest forms relaxed in r²SCAN. The orientation and termination were chosen, and the interface was kept sharp."}, "in_the_perfect_crystal": [{"defect": "In on a site", "searched": {"PET-MAD": {"starts": 5, "forms": 1}, "r²SCAN": {"forms": 1}}, "forms": [{"form": "A", "In": {"neighbours_A": {"Cu": [2.61, 2.61, 2.61, 2.61, 2.62, 2.62, 2.62, 2.62, 2.62, 2.62, 2.62, 2.62]}, "next_atom_beyond_those_A": 3.58, "Voronoi_volume_A3": 12.7, "from_the_nearest_Cu_site_A": 0.0, "Bader_charge_e": 0.41}, "over_the_lowest_form_eV": {"r²SCAN": 0.0}}], "lowest_form_over_the_lowest_state_of_In_here_eV": {"r²SCAN": 0.0, "PBEsol": 0.0, "RPBE": 0.0}}, {"defect": "In in place of Cu, with one Cu vacancy", "searched": {"PET-MAD": {"starts": 20, "forms": 5, "paths": 9}, "r²SCAN": {"forms": 2, "paths": 2, "further_tops_looked_at": 1}}, "forms": [{"form": "A", "In": {"neighbours_A": {"Cu": [2.56, 2.56, 2.56, 2.56, 2.61, 2.61, 2.69, 2.69, 2.69, 2.69, 2.76]}, "next_atom_beyond_those_A": 3.38, "Voronoi_volume_A3": 14.1, "from_the_nearest_Cu_site_A": 0.22, "Bader_charge_e": 0.43}, "emptiest_Cu_site_before_it_was_emptied": {"neighbours_A": {"Cu": [2.53, 2.53, 2.53, 2.53, 2.53, 2.53, 2.53, 2.53, 2.53, 2.53, 2.53, 2.53]}, "next_atom_beyond_those_A": 3.58, "Voronoi_volume_A3": 11.4}, "nearest_atom_to_that_site_now_A": 2.31, "In_to_that_A": 2.31, "over_the_lowest_form_eV": {"r²SCAN": 0.0}}, {"form": "B", "In": {"neighbours_A": {"Cu": [2.61, 2.61, 2.61, 2.61, 2.61, 2.62, 2.62, 2.62, 2.62, 2.62, 2.62, 2.62]}, "next_atom_beyond_those_A": 3.56, "Voronoi_volume_A3": 12.7, "from_the_nearest_Cu_site_A": 0.02, "Bader_charge_e": 0.42}, "emptiest_Cu_site_before_it_was_emptied": {"neighbours_A": {"Cu": [2.53, 2.53, 2.53, 2.53, 2.53, 2.53, 2.53, 2.53, 2.53, 2.53, 2.53, 2.53]}, "next_atom_beyond_those_A": 3.58, "Voronoi_volume_A3": 11.4}, "nearest_atom_to_that_site_now_A": 2.43, "In_to_that_A": 4.36, "over_the_lowest_form_eV": {"r²SCAN": 0.29}}], "lowest_form_over_the_lowest_state_of_In_here_eV": {"r²SCAN": 0.86, "PBEsol": 0.96, "RPBE": 0.76}, "main_hops": [{"hop": 1, "between_forms": ["A", "A"], "atoms_that_move_A": [["In", 2.09]], "In_at_the_top": {"neighbours_A": {"Cu": [2.46, 2.46, 2.46, 2.46, 2.79, 2.79, 2.79, 2.79]}, "next_atom_beyond_those_A": 3.32, "Voronoi_volume_A3": 15.6, "Bader_charge_e": 0.5}, "top_over_its_two_ends_eV": {"r²SCAN": [0.43, 0.43]}, "top_over_the_lowest_form_eV": {"r²SCAN": 0.43}}, {"hop": 2, "between_forms": ["A", "B"], "atoms_that_move_A": [["Cu", 2.42]], "Cu_at_the_top": {"neighbours_A": {"Cu": [2.34, 2.34, 2.34, 2.35]}, "next_atom_beyond_those_A": 2.74, "Voronoi_volume_A3": 14.5, "Bader_charge_e": 0.07}, "top_over_its_two_ends_eV": {"r²SCAN": [0.83, 0.54]}, "top_over_the_lowest_form_eV": {"r²SCAN": 0.83}}], "lowest_route_in_any_direction": {"hops_in_a_repeat": 7, "repeat_A": 2.53, "highest_hop": 2, "migration_barrier_eV": {"r²SCAN": 0.83, "PBEsol": 0.84, "RPBE": 0.71}}}, {"defect": "In as an interstitial, or on a site beside an interstitial Cu atom", "not_calculated": "The learned potential put this defect's forms, and any routes that it found, over 1 eV above another's."}], "at_the_interface": [{"defect": "In on a site", "searched": {"PET-MAD": {"starts": 20, "forms": 4}, "r²SCAN": {"forms": 3}}, "forms": [{"form": "A", "In": {"height_A": -3.21, "neighbours_A": {"Cu": [2.57, 2.58, 2.6, 2.6, 2.61, 2.61, 2.62, 2.64, 2.64, 2.65, 2.66, 2.7]}, "next_atom_beyond_those_A": 3.39, "Voronoi_volume_A3": 12.7, "from_the_nearest_Cu_site_A": 0.08, "Bader_charge_e": 0.4}, "over_the_lowest_form_eV": {"r²SCAN": 0.0}}], "lowest_form_over_the_lowest_state_of_In_here_eV": {"r²SCAN": 0.0, "PBEsol": 0.0, "RPBE": 0.0}}, {"defect": "In in place of Cu, with one Cu vacancy", "searched": {"PET-MAD": {"starts": 96, "forms": 58, "paths": 136}, "r²SCAN": {"forms": 13, "paths": 7, "further_tops_looked_at": 3}}, "forms": [{"form": "A", "In": {"height_A": -2.9, "neighbours_A": {"Cu": [2.58, 2.59, 2.6, 2.61, 2.65, 2.66, 2.68, 2.72, 2.76, 2.79, 2.83, 2.93, 2.98, 2.99]}, "next_atom_beyond_those_A": 3.71, "Voronoi_volume_A3": 13.7, "from_the_nearest_Cu_site_A": 0.37, "Bader_charge_e": 0.46}, "emptiest_Cu_site_before_it_was_emptied": {"height_A": -1.12, "neighbours_A": {"Cu": [2.36, 2.36, 2.36, 2.57, 2.57, 2.57, 2.7, 2.7, 2.7], "Ta": [2.82, 2.82, 2.82]}, "next_atom_beyond_those_A": 3.6, "Voronoi_volume_A3": 12.3}, "nearest_atom_to_that_site_now_A": 1.45, "In_to_that_A": 4.11, "host_atoms_well_off_their_sites": 3, "over_the_lowest_form_eV": {"r²SCAN": 0.0}}, {"form": "B", "In": {"height_A": -2.9, "neighbours_A": {"Cu": [2.59, 2.59, 2.59, 2.61, 2.66, 2.66, 2.69, 2.7, 2.76, 2.8, 2.84, 2.93, 2.97, 3.0]}, "next_atom_beyond_those_A": 3.71, "Voronoi_volume_A3": 13.7, "from_the_nearest_Cu_site_A": 0.36, "Bader_charge_e": 0.46}, "emptiest_Cu_site_before_it_was_emptied": {"height_A": -1.16, "neighbours_A": {"Cu": [2.36, 2.48, 2.54, 2.54, 2.54, 2.55, 2.55, 2.61, 2.7], "Ta": [2.54]}, "next_atom_beyond_those_A": 3.12, "Voronoi_volume_A3": 12.6}, "nearest_atom_to_that_site_now_A": 1.41, "In_to_that_A": 3.62, "host_atoms_well_off_their_sites": 8, "over_the_lowest_form_eV": {"r²SCAN": 0.02}}, {"form": "C", "In": {"height_A": -3.21, "neighbours_A": {"Cu": [2.53, 2.55, 2.55, 2.6, 2.63, 2.65, 2.68, 2.7, 2.72, 2.73, 2.76]}, "next_atom_beyond_those_A": 3.17, "Voronoi_volume_A3": 14.2, "from_the_nearest_Cu_site_A": 0.32, "Bader_charge_e": 0.42}, "emptiest_Cu_site_before_it_was_emptied": {"height_A": -3.24, "neighbours_A": {"Cu": [2.48, 2.49, 2.51, 2.52, 2.52, 2.53, 2.54, 2.54, 2.54, 2.57, 2.57, 2.61]}, "next_atom_beyond_those_A": 3.43, "Voronoi_volume_A3": 11.5}, "nearest_atom_to_that_site_now_A": 2.23, "In_to_that_A": 2.23, "over_the_lowest_form_eV": {"r²SCAN": 0.61}}, {"form": "D", "In": {"height_A": -3.21, "neighbours_A": {"Cu": [2.54, 2.57, 2.58, 2.58, 2.59, 2.61, 2.64, 2.69, 2.71, 2.75, 2.76]}, "next_atom_beyond_those_A": 3.39, "Voronoi_volume_A3": 14.1, "from_the_nearest_Cu_site_A": 0.31, "Bader_charge_e": 0.41}, "emptiest_Cu_site_before_it_was_emptied": {"height_A": -3.24, "neighbours_A": {"Cu": [2.48, 2.49, 2.51, 2.52, 2.52, 2.53, 2.54, 2.54, 2.54, 2.57, 2.57, 2.61]}, "next_atom_beyond_those_A": 3.43, "Voronoi_volume_A3": 11.5}, "nearest_atom_to_that_site_now_A": 2.22, "In_to_that_A": 2.22, "over_the_lowest_form_eV": {"r²SCAN": 0.64}}], "lowest_form_over_the_lowest_state_of_In_here_eV": {"r²SCAN": 0.21, "PBEsol": 0.3, "RPBE": 0.18}, "main_hops": [{"hop": 1, "between_forms": ["one that isn't listed", "one that isn't listed"], "atoms_that_move_A": [["Cu", 2.38], ["Cu", 1.1], ["Cu", 0.96], ["Cu", 0.82]], "Cu_at_the_top": {"height_A": -2.16, "neighbours_A": {"Cu": [2.31, 2.35, 2.4, 2.42, 2.61, 2.68, 2.73, 2.82]}, "next_atom_beyond_those_A": 2.99, "Voronoi_volume_A3": 14.4, "Bader_charge_e": 0.04}, "top_over_the_lowest_form_eV": {"r²SCAN": 1.0}}, {"hop": 2, "between_forms": ["one that isn't listed", "D"], "atoms_that_move_A": [["Cu", 2.2]], "Cu_at_the_top": {"height_A": -2.11, "neighbours_A": {"Cu": [2.3, 2.34, 2.4, 2.41, 2.57, 2.68, 2.7, 2.88]}, "next_atom_beyond_those_A": 3.18, "Voronoi_volume_A3": 14.4, "Bader_charge_e": 0.04}, "top_over_the_lowest_form_eV": {"r²SCAN": 1.01}}, {"hop": 3, "between_forms": ["one that isn't listed", "C"], "atoms_that_move_A": [["Cu", 2.27], ["Cu", 1.03]], "Cu_at_the_top": {"height_A": -2.2, "neighbours_A": {"Cu": [2.34, 2.34, 2.38, 2.46, 2.57, 2.62, 2.88], "In": [2.77]}, "next_atom_beyond_those_A": 3.04, "Voronoi_volume_A3": 14.5, "Bader_charge_e": 0.03}, "top_over_the_lowest_form_eV": {"r²SCAN": 1.05}}, {"hop": 4, "between_forms": ["C", "D"], "atoms_that_move_A": [["In", 1.93]], "In_at_the_top": {"height_A": -3.23, "neighbours_A": {"Cu": [2.44, 2.45, 2.46, 2.48, 2.68, 2.77, 2.81, 2.98]}, "next_atom_beyond_those_A": 3.16, "Voronoi_volume_A3": 15.6, "Bader_charge_e": 0.48}, "top_over_its_two_ends_eV": {"r²SCAN": [0.47, 0.44]}, "top_over_the_lowest_form_eV": {"r²SCAN": 1.08}}], "lowest_route_along_[-101]": {"highest_hop": 4, "migration_barrier_eV": {"r²SCAN": 1.08, "PBEsol": 1.05, "RPBE": 0.91}}, "lowest_route_along_[1-21]": {"highest_hop": 4, "migration_barrier_eV": {"r²SCAN": 1.08, "PBEsol": 1.05, "RPBE": 0.91}}}, {"defect": "In as an interstitial, or on a site beside an interstitial Cu atom", "no_result": "No form of it was relaxed at the interface in an otherwise unchanged host."}], "result": {"in the perfect crystal": {"carried_in_r²SCAN_by": "In in place of Cu, with one Cu vacancy", "activation_energy_eV": {"r²SCAN": 1.69, "PBEsol": 1.8, "RPBE": 1.47}}, "along [-101]": {"carried_in_r²SCAN_by": "In in place of Cu, with one Cu vacancy", "activation_energy_eV": {"r²SCAN": 1.28, "PBEsol": 1.35, "RPBE": 1.1}}, "along [1-21]": {"carried_in_r²SCAN_by": "In in place of Cu, with one Cu vacancy", "activation_energy_eV": {"r²SCAN": 1.28, "PBEsol": 1.35, "RPBE": 1.1}}, "segregation_energy_eV_negative_if_bound": {"r²SCAN": -0.07, "PBEsol": -0.08, "RPBE": -0.17}, "easiest_top_over_the_lowest_state_in_the_perfect_crystal_eV": {"r²SCAN": 1.21, "PBEsol": 1.28, "RPBE": 0.92}, "easiest_direction_less_the_perfect_crystal_eV": {"r²SCAN": -0.41, "PBEsol": -0.44, "RPBE": -0.37}, "agreement": "The methods agree on the sign. In r²SCAN, PBEsol and RPBE the activation energy is lower along the interface. They span 0.07 eV, or 16% of the largest.", "with_the_segregation_energy_counted": {"about": "That difference plus the segregation energy is the change in the activation energy of the flux of In, while it's dilute and in equilibrium with the perfect crystal. A strongly bound one soon fills its sites, and then gains less.", "easiest_direction_less_the_perfect_crystal_eV": {"r²SCAN": -0.49, "PBEsol": -0.52, "RPBE": -0.55}, "agreement": "The methods agree on the sign. In r²SCAN, PBEsol and RPBE that flux has a lower activation energy along the interface. They span 0.06 eV, or 11% of the largest."}, "log10_rates": {"about": "The common logarithm of (kT/h) exp(−E/kT), per second, with that activation energy as E. The prefactor is assumed, and entropies and correlation are left out, so it may be off by a few powers of ten.", "at_100_C": {"easiest direction": {"r²SCAN": -4.4, "PBEsol": -5.3, "RPBE": -2.0, "spread": 3.3}, "perfect crystal": {"r²SCAN": -9.9, "PBEsol": -11.4, "RPBE": -7.0, "spread": 4.4}}, "at_400_C": {"easiest direction": {"r²SCAN": 3.6, "PBEsol": 3.0, "RPBE": 4.9, "spread": 1.9}, "perfect crystal": {"r²SCAN": 0.5, "PBEsol": -0.3, "RPBE": 2.1, "spread": 2.4}}}}, "structures": {"of": "In in place of Cu, with one Cu vacancy, at the interface, relaxed in r²SCAN", "cell_A": [[7.5849, 4.3791, 0.0], [-7.5849, 4.3791, 0.0], [0.0, 0.0, 25.7241]], "interface_at_z_A": 12.86, "symbols": "N N N Ta Ta Ta N N N Ta Ta Ta N N N Ta Ta Ta Cu Cu Cu Cu Cu Cu Cu Cu Cu Cu Cu Cu Ta Ta Ta N N N Ta Ta Ta N N N Ta Ta Ta Ta Ta Ta N N N Ta Ta Ta N N N Ta Ta Ta Ta Ta Ta N N N Ta Ta Ta N N N Ta Ta Ta Cu Cu Cu Cu Cu Cu Cu Cu Cu Cu Cu Cu Cu Cu Cu Cu Cu Cu Cu Cu Cu Cu Cu Cu Cu Cu Cu Cu Cu Cu Cu Cu Cu Cu Cu Cu Cu Cu Cu Cu Cu Cu Cu Cu Cu Cu Cu Cu Cu Cu Cu Cu Cu Cu Cu Cu Cu Cu Cu Cu Cu Cu Cu Cu Cu Cu Cu Cu Cu Cu In", "lowest_form_A": [[2.48, 4.38, 21.23], [2.49, 1.46, 21.23], [-0.05, 2.93, 21.23], [1.62, 0.02, 22.7], [4.19, 1.46, 22.7], [1.63, 2.9, 22.7], [-0.05, 8.76, 21.23], [-0.04, 5.84, 21.23], [-2.58, 7.31, 21.23], [-0.9, 4.4, 22.7], [1.66, 5.84, 22.7], [-0.9, 7.28, 22.7], [5.01, 8.76, 21.23], [5.01, 5.84, 21.23], [2.48, 7.31, 21.23], [4.15, 4.4, 22.7], [6.72, 5.84, 22.7], [4.15, 7.28, 22.7], [0.8, 1.46, 24.98], [-0.38, 3.5, 25.01], [2.15, 3.8, 25.01], [3.15, 1.46, 25.01], [-1.73, 5.84, 24.98], [-2.91, 7.88, 25.01], [-0.38, 8.18, 25.01], [0.62, 5.84, 25.01], [3.32, 5.84, 24.98], [2.14, 7.88, 25.01], [4.68, 8.18, 25.01], [5.68, 5.84, 25.01], [1.64, -0.04, 13.98], [4.2, 1.45, 14.05], [1.67, 2.9, 13.95], [2.48, 4.36, 15.49], [2.48, 1.44, 15.46], [-0.04, 2.92, 15.45], [1.64, -0.0, 16.9], [4.17, 1.46, 16.92], [1.64, 2.91, 16.89], [5.01, -0.0, 18.36], [2.48, 1.46, 18.35], [-0.04, 2.92, 18.35], [1.64, 0.0, 19.8], [4.17, 1.46, 19.81], [1.64, 2.92, 19.8], [-0.89, 4.4, 14.02], [1.65, 5.83, 14.05], [-0.9, 7.28, 14.03], [-0.05, 8.76, 15.46], [-0.04, 5.84, 15.5], [-2.58, 7.3, 15.5], [-0.88, 4.37, 16.91], [1.64, 5.83, 16.92], [-0.89, 7.3, 16.91], [2.48, 4.37, 18.36], [-0.05, 5.84, 18.36], [-2.57, 7.3, 18.36], [-0.89, 4.38, 19.8], [1.64, 5.84, 19.81], [-0.89, 7.3, 19.81], [4.16, 4.38, 14.05], [6.68, 5.86, 13.96], [4.17, 7.29, 14.04], [5.02, 8.75, 15.5], [5.01, 5.84, 15.49], [2.48, 7.29, 15.5], [4.17, 4.38, 16.92], [6.7, 5.84, 16.89], [4.17, 7.3, 16.92], [7.54, 4.38, 18.35], [5.01, 5.84, 18.36], [2.48, 7.3, 18.36], [4.17, 4.38, 19.81], [6.7, 5.84, 19.8], [4.17, 7.3, 19.81], [2.03, 0.72, 1.37], [0.83, 2.94, 1.37], [3.32, 2.94, 1.36], [4.57, 0.79, 1.36], [3.32, 0.04, 3.43], [2.05, 2.22, 3.44], [-0.47, 2.23, 3.44], [0.78, 0.04, 3.44], [0.79, 1.52, 5.53], [-0.48, 3.7, 5.51], [2.04, 3.7, 5.51], [3.31, 1.51, 5.5], [2.05, 0.79, 7.6], [0.76, 3.0, 7.62], [3.31, 3.0, 7.56], [4.58, 0.78, 7.54], [3.35, -0.01, 9.64], [-0.6, 2.23, 9.81], [0.76, 0.01, 9.74], [2.37, 4.66, 11.85], [3.12, 0.84, 11.86], [0.67, 1.27, 11.87], [0.07, 3.64, 11.78], [-0.5, 5.1, 1.37], [-1.7, 7.31, 1.37], [0.79, 7.32, 1.36], [2.04, 5.17, 1.36], [0.78, 4.42, 3.44], [-0.47, 6.61, 3.43], [-3.0, 6.61, 3.43], [-1.75, 4.41, 3.43], [-1.75, 5.89, 5.48], [-3.02, 8.08, 5.48], [-0.48, 8.09, 5.5], [0.78, 5.9, 5.49], [-0.48, 5.2, 7.55], [-1.76, 7.37, 7.52], [0.78, 7.38, 7.57], [2.04, 5.18, 7.56], [0.76, 4.6, 9.67], [-0.54, 6.7, 9.61], [-2.96, 6.58, 9.59], [-1.68, 4.46, 9.6], [-0.93, 8.31, 11.71], [0.52, 6.28, 11.77], [-1.77, 5.81, 11.74], [-3.38, 7.51, 11.79], [4.56, 5.1, 1.37], [3.36, 7.32, 1.37], [5.85, 7.32, 1.36], [7.1, 5.17, 1.37], [5.84, 4.42, 3.43], [4.59, 6.6, 3.43], [2.05, 6.62, 3.43], [3.3, 4.41, 3.43], [3.31, 5.89, 5.48], [2.05, 8.09, 5.5], [4.58, 8.07, 5.49], [5.85, 5.89, 5.5], [4.57, 5.19, 7.53], [3.3, 7.36, 7.55], [5.84, 7.36, 7.58], [7.11, 5.18, 7.61], [5.77, 4.47, 9.58], [4.54, 6.68, 9.63], [2.02, 6.64, 9.62], [3.38, 4.54, 9.64], [5.17, 7.95, 11.76], [4.82, 5.58, 11.81], [2.77, 7.18, 11.84], [2.05, 2.36, 9.96]], "top_of_the_easiest_route_A": [[2.48, 4.38, 21.23], [2.49, 1.46, 21.23], [-0.05, 2.93, 21.23], [1.62, 0.02, 22.7], [4.19, 1.46, 22.7], [1.63, 2.9, 22.7], [-0.05, 8.76, 21.23], [-0.04, 5.84, 21.23], [-2.58, 7.31, 21.23], [-0.9, 4.4, 22.7], [1.66, 5.84, 22.7], [-0.9, 7.28, 22.7], [5.01, 8.76, 21.23], [5.01, 5.84, 21.23], [2.48, 7.31, 21.23], [4.15, 4.4, 22.7], [6.72, 5.84, 22.7], [4.15, 7.28, 22.7], [0.8, 1.46, 24.98], [-0.38, 3.5, 25.01], [2.15, 3.8, 25.01], [3.15, 1.46, 25.01], [-1.73, 5.84, 24.98], [-2.91, 7.88, 25.01], [-0.38, 8.18, 25.01], [0.62, 5.84, 25.01], [3.32, 5.84, 24.98], [2.14, 7.88, 25.01], [4.68, 8.18, 25.01], [5.68, 5.84, 25.01], [1.62, -0.0, 14.06], [4.17, 1.45, 13.99], [1.62, 2.9, 14.04], [2.47, 4.37, 15.5], [2.48, 1.45, 15.49], [-0.06, 2.92, 15.49], [1.63, -0.0, 16.92], [4.16, 1.46, 16.91], [1.63, 2.92, 16.92], [5.0, -0.0, 18.36], [2.48, 1.46, 18.36], [-0.05, 2.92, 18.36], [1.64, -0.0, 19.81], [4.16, 1.46, 19.81], [1.64, 2.92, 19.81], [-0.91, 4.4, 14.01], [1.66, 5.83, 14.02], [-0.91, 7.27, 14.02], [-0.06, 8.75, 15.5], [-0.05, 5.83, 15.49], [-2.59, 7.29, 15.48], [-0.9, 4.38, 16.91], [1.63, 5.83, 16.92], [-0.9, 7.29, 16.92], [2.48, 4.38, 18.36], [-0.05, 5.84, 18.36], [-2.58, 7.3, 18.36], [-0.89, 4.38, 19.81], [1.64, 5.84, 19.81], [-0.89, 7.3, 19.81], [4.14, 4.39, 14.02], [6.7, 5.83, 14.05], [4.15, 7.27, 14.02], [5.0, 8.75, 15.48], [5.0, 5.83, 15.5], [2.48, 7.29, 15.5], [4.16, 4.37, 16.91], [6.69, 5.84, 16.92], [4.16, 7.3, 16.92], [7.53, 4.38, 18.36], [5.0, 5.84, 18.36], [2.48, 7.3, 18.36], [4.16, 4.38, 19.81], [6.69, 5.84, 19.81], [4.16, 7.3, 19.81], [2.04, 0.71, 1.36], [0.85, 2.93, 1.35], [3.34, 2.94, 1.35], [4.58, 0.79, 1.36], [3.34, 0.04, 3.43], [2.09, 2.21, 3.41], [-0.44, 2.23, 3.41], [0.81, 0.02, 3.43], [0.83, 1.49, 5.46], [-0.46, 3.72, 5.41], [2.12, 3.72, 5.41], [3.34, 1.51, 5.5], [2.09, 0.79, 7.59], [0.84, 3.08, 7.33], [3.35, 2.97, 7.55], [4.63, 0.78, 7.56], [3.4, 0.04, 9.64], [0.91, -0.23, 9.68], [2.14, 3.87, 11.71], [3.16, 1.56, 11.61], [0.83, 1.42, 11.98], [-0.33, 3.54, 11.67], [-0.49, 5.1, 1.36], [-1.68, 7.31, 1.36], [0.81, 7.32, 1.35], [2.06, 5.17, 1.35], [0.82, 4.42, 3.39], [-0.44, 6.6, 3.42], [-2.98, 6.62, 3.43], [-1.73, 4.42, 3.4], [-1.72, 5.9, 5.47], [-2.96, 8.09, 5.49], [-0.44, 8.07, 5.5], [0.83, 5.88, 5.47], [-0.45, 5.18, 7.51], [-1.72, 7.37, 7.55], [0.84, 7.31, 7.56], [2.14, 5.17, 7.51], [0.85, 4.66, 9.57], [-0.54, 6.64, 9.61], [-3.01, 6.58, 9.6], [-1.64, 4.41, 9.62], [-0.39, 8.2, 11.72], [0.64, 5.94, 11.69], [-1.72, 5.88, 11.73], [-2.89, 7.93, 11.68], [4.58, 5.1, 1.36], [3.38, 7.31, 1.36], [5.86, 7.32, 1.35], [7.12, 5.16, 1.36], [5.88, 4.42, 3.43], [4.62, 6.6, 3.42], [2.09, 6.61, 3.42], [3.35, 4.42, 3.4], [3.38, 5.9, 5.48], [2.09, 8.07, 5.5], [4.62, 8.08, 5.49], [5.9, 5.89, 5.5], [4.65, 5.18, 7.56], [3.39, 7.37, 7.55], [5.92, 7.35, 7.56], [7.19, 5.16, 7.57], [5.92, 4.47, 9.64], [4.69, 6.64, 9.62], [2.23, 6.57, 9.63], [3.42, 4.4, 9.62], [4.72, 8.22, 11.71], [5.72, 5.89, 11.72], [3.38, 5.86, 11.74], [2.24, 7.93, 11.75], [0.79, 2.21, 9.63]]}, "run_times": ["search for forms and paths on the learned potential PET-MAD, 22 runs (107 to 148 atoms): 2 to 5,518 s each on 8 vCPUs (AMD EPYC, Intel Xeon).", "search for forms and paths on the learned potential PET-MAD, 3 runs (146 to 148 atoms): 3 to 2,642 s each on 16 vCPUs (AMD EPYC, Intel Xeon).", "force constants on the learned potential PET-MAD, from which DFT's optimiser starts, 17 runs (146 to 148 atoms): 43 to 296 s each on 8 vCPUs (AMD EPYC, Intel Xeon).", "r²SCAN relaxations of forms, paths and saddles in the DFT code, 23 runs (146 to 148 atoms): 15 to 144 s each on one H100.", "r²SCAN single point, with a search for lower electronic states, in the DFT code, 15 runs (107 to 147 atoms): 36 to 79 s each on one H100.", "PBEsol stresses of the perfect crystal, for its lattice, in the DFT code (1 atoms): 4 s on 16 vCPUs (AMD EPYC).", "PBEsol single point, with a search for lower electronic states, in the DFT code, 9 runs (107 to 147 atoms): 22 to 44 s each on one H100.", "RPBE stresses of the perfect crystal, for its lattice, in the DFT code (1 atoms): 5 s on 16 vCPUs (AMD EPYC).", "RPBE single point, with a search for lower electronic states, in the DFT code, 9 runs (107 to 147 atoms): 24 to 45 s each on one H100.", "r²SCAN single point, with a search for lower electronic states, in the DFT code (147 atoms): 59 s on one H200.", "PBEsol single point, with a search for lower electronic states, in the DFT code (147 atoms): 34 s on one H200.", "RPBE single point, with a search for lower electronic states, in the DFT code (147 atoms): 35 s on one H200.", "r²SCAN relaxations of forms, paths and saddles in the DFT code, 5 runs (107 to 108 atoms): 177 to 550 s each on 8 vCPUs (AMD EPYC, AMD EPYC 9755, Intel Xeon)."]}